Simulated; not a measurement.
{"formula": "Ba3GaAlSi2", "space_group": "Imm2", "property": "optical response and colour of a metal", "method": {"name": "r²SCAN", "program": "dft", "known_error": "In our tests on 21 metals, its reflectance near 633 nm missed the measured one by 4 percentage points in the median, but by 19 to 28 in copper, TiN and AuAl₂, and in an earlier test by 38 in VN."}, "notes": ["The spectrum is that of independent particles, without local fields or spin–orbit coupling. The free electrons' damping isn't calculated, but taken as 0.1 eV. The transitions between bands are smeared by 0.1 eV, and their lifetimes, which would smooth peaks and dips, are left out.", "A reflectance is a flat surface's at normal incidence, and the colour is that of its mirror reflection in daylight. They and ε are means over polarisations. The film is free-standing and has that mean ε, and the sunlight is AM1.5G. The sphere is far smaller than the wavelength, and a value for a range is a mean over photon energy.", "The lowest plasmon is taken as the first energy at which ε₁ rises through zero with an ε₂ under 2, or under 5 if that zero is sharp. The strongest peak of energy loss can lie far higher. Over 8 eV ε₁ often grazes zero, so the plasmon can be many eV wide, and another zero could have counted. Its energy hasn't been tested against measurement."], "structure": {"cell": {"a": 4.289, "b": 5.118, "c": 19.833}, "sites": [["Ba", "2a", 0, 0, 0], ["Ba", "2a", 0, 0, 0.3673], ["Ba", "2b", 0, 0.5, 0.6805], ["Ga", "2b", 0, 0.5, 0.1189], ["Al", "2b", 0, 0.5, 0.2463], ["Si", "2a", 0, 0, 0.5502], ["Si", "2a", 0, 0, 0.8147]], "relaxed_in": "r²SCAN", "starting_structure": "a calculated one from the Open Quantum Materials Database"}, "values": {"unscreened_plasma_energy_of_free_electrons_eV": 2.11, "least_unscreened_plasma_energy_over_polarisations_eV": 0.66, "polarisation_of_plasmon_and_onset": "along a", "lowest_plasmon_eV": 10.67, "interband_onset_eV": null, "reflectance_percent": {"450 nm": 44, "550 nm": 40, "633 nm": 40, "650 nm": 41}, "permittivity_at_633_nm": {"ε1": 7.0, "ε2": 13}, "interband_ε2": {"0.5 eV": 6.3, "0.75 eV": 7.5, "1 eV": 11, "1.25 eV": 12, "1.5 eV": 12, "2 eV": 12, "3 eV": 13, "5 eV": 6.3}, "colour_CIELAB": {"L*": 69, "a*": 2, "b*": -4, "C*": 5}, "sunlight_absorbed_by_an_opaque_piece_percent": 60, "daylight_through_a_10_nm_film_percent": 34, "width_of_hyperbolic_range_eV": 0.28, "absorption_of_a_small_sphere_in_water_um2_per_um3": {"400 to 700 nm": 12, "700 to 1350 nm": 4.7}, "mean_interband_ε2_from_800_to_2500_nm": 9.8}, "ground_state": {"method": "r²SCAN", "program": "dft", "energy_above_hull_meV_per_atom": 0, "magnetic_order": "none"}, "notes_on_the_results": {"notes": ["The free electrons' plasma energy is 2.11 eV (3.0 along a, 2.0 along b and 0.7 along c). The plasmon is given for light polarised along a, where the crystal conducts best. That polarisation's ε₁ first rises through zero at 0.67 eV, but with an ε₂ of 4.9 that is too damped to count as a plasmon. With such a loss a zero counts only if its width is under a fifth of its energy, and this one's width is 0.14 eV, which depends on the assumed damping. The lowest zero that is sharp, or has little loss, is the plasmon at 10.67 eV.", "Up to 8 eV, the mean ε₂ of the transitions between bands has local peaks of 14 at 1.8 eV and 15 at 2.8 eV. For light polarised along a, the ε₂ of the transitions between bands is already over 1 at 0.3 eV, the lowest energy that is looked at, so no onset is given. A clear window, in which it stays under 1 just above the plasmon, is looked for only where the plasmon lies under 5 eV.", "At 633 nm, by axis, ε is 5.9 + 17i along a, 6.8 + 9.2i along b and 8.2 + 12i along c. Depending on the polarisation, it reflects 46% along a, 35% along b and 40% along c, a contrast of 11 points.", "Between 0.5 and 5 eV, a small sphere of it in water absorbs with its most prominent peak at 0.63 eV, where its cross-section for each volume is 6.5 μm² per μm³ and ε is −3.0 + 5.6i for the polarisation that absorbs most. By 5 eV that cross-section has risen further, to 90. The sphere's plasmon needs ε₁ near −3.5 and a small ε₂.", "From 0.3 eV, the lowest energy that is looked at, to 0.58 eV the crystal is hyperbolic: ε₁ is negative for one polarisation and positive for another, and in both larger in size than ε₂. The loss matters least at 0.36 eV, where ε is −47 + 19i along a, −17 + 15i along b and 26 + 8.8i along c. Its upper end is set by the negative ε₁, and just beyond it ε is −6.3 + 6.4i along a."]}, "run_times": {"this_property": ["r²SCAN single point with independent-particle optics (7 atoms, 320 k-points, 74 empty bands, k·p interpolation between the k-points): 23 min on 4 vCPUs (AMD EPYC)."]}}